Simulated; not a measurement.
{"formula": "Mn2Sn3O8", "space_group": "C2/m", "property": "band gap and magnetic moments under pressure", "method": {"name": "r²SCAN+U (U = 1.7 eV on Mn), from cells of slightly less and more volume with the shape and atoms relaxed, at 0 K", "program": "dft", "known_error": "In our tests of r²SCAN on nine mostly stiff crystals without moments, the gap's dE/d ln V was on average 1.0 eV from the measured one and its dE/dP 7 meV per GPa, though a soft crystal's error per GPa can be many times that, and those tests say nothing of a magnet's slopes."}, "notes": ["The slopes leave out spin–orbit coupling, which can change them.", "The remaining notes are on the crystal's structure and ground state.", "In our tests on oxides of divalent Mn or Ni, the gap in r²SCAN with a U was mostly too narrow, by up to 1.8 eV.", "r²SCAN+U can choose the wrong magnetic order, or give one to a crystal that really has none."], "caution": "Some of these results are doubtful; see the notes after them.", "structure": {"cell": {"a": 10.344, "b": 6.214, "c": 5.384, "beta": 102.25}, "sites": [["Mn", "4i", 0.2951, 0, 0.9089], ["Sn", "2a", 0, 0, 0], ["Sn", "4h", 0, 0.257, 0.5], ["O", "4i", 0.1016, 0, 0.3716], ["O", "4i", 0.3953, 0, 0.6162], ["O", "8j", 0.1187, 0.2252, 0.8676]], "relaxed_in": "r²SCAN+U (U = 1.7 eV on Mn)", "starting_structure": "a calculated one from the Alexandria database"}, "values": {"gap_slope_with_pressure_meV_per_GPa": 3.4, "gap_slope_with_log_volume_eV": -0.43, "least_direct_gap_slope_with_log_volume_eV": -0.43, "log_moment_slope_with_log_volume": 0.02, "hydrostatic_bulk_modulus_GPa": 126}, "ground_state": {"method": "r²SCAN+U", "program": "dft", "energy_above_hull_meV_per_atom": 57, "band_gap_eV": 1.19, "band_gap_with_spin_orbit_eV": 1.19, "magnetic_order": "antiferromagnetic"}, "notes_on_the_results": {"notes": ["With 2% less and more volume (steps of 0.02 in ln V), and the shape and atoms relaxed, in the same magnetic order, the pressure changes by +2.64 and −2.42 GPa, which is a bulk modulus of 126 GPa. Each 1% of volume changes a by 0.52%, b by 0.24% and c by 0.23%, and the angles too.", "The r²SCAN+U gap changes by +9 meV when squeezed and by −8 meV when stretched, so dE/d ln V is −0.43 eV and dE/dP is 3.4 meV per GPa.", "The gap stays direct, so the least direct gap has nearly the same slope.", "The integral of the spin density's size, which is 0.77 μB per atom, changes by −0.04% when squeezed and by +0.04% when stretched, so d ln m/d ln V is 0.02.", "A slope of under 1 eV in the volume is within the method's error, so even its sign is unsure."]}, "run_times": {"this_property": ["r²SCAN+U relaxation in a fixed cell, 7 runs (26 atoms, 108 k-points, spin-polarised): from 27 s (3 steps) to 46 s (5 steps) on 16 vCPUs (AMD EPYC), summing to 4.1 min.", "r²SCAN+U single point with band energies, 3 runs (26 atoms, 108 k-points, bands at 41 k-points, spin-polarised): 24 to 26 s each on 16 vCPUs (AMD EPYC), summing to 75 s.", "Together these used 85 vCPU-minutes."]}}